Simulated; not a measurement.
{"formula": "C11H16O5", "space_group": "P-1", "property": "effective masses", "method": {"name": "r²SCAN+rVV10 without spin–orbit coupling or phonons, as the bare bands' conductivity masses, averaged over each edge's carriers at 300 K", "program": "The DFT code and BoltzTraP2 26.3.1"}, "notes": ["A carrier's mass is the harmonic mean over directions.", "The distance to the next band is the least at one k-point, among the states within 0.1 eV of the edge.", "A density-of-states mass gives the effective density of states at 300 K, and can lie under the conductivity mass where a band isn't parabolic.", "Values are capped at 50 mₑ. A heavier mass is only rough, and the interpolation's noise can make it far too light.", "Coordinates of k are in the reciprocal axes of the conventional cell.", "The remaining notes are on the crystal's structure and ground state.", "In a crystal of molecules, the gap in r²SCAN+rVV10 was typically 35 to 45% narrower than by G₀W₀ in our tests."], "structure": {"cell": {"a": 6.774, "b": 8.932, "c": 9.501, "alpha": 98.08, "beta": 104.15, "gamma": 104.46}, "sites": [["C", "2i", 0.0064, 0.2876, 0.1532], ["C", "2i", 0.0569, 0.697, 0.0085], ["C", "2i", 0.1034, 0.2623, 0.9174], ["C", "2i", 0.111, 0.8125, 0.6363], ["C", "2i", 0.1547, 0.3565, 0.8032], ["C", "2i", 0.1805, 0.7993, 0.7976], ["C", "2i", 0.19, 0.2145, 0.1653], ["C", "2i", 0.2871, 0.9022, 0.5831], ["C", "2i", 0.2925, 0.2695, 0.0476], ["C", "2i", 0.2921, 0.2873, 0.7244], ["C", "2i", 0.3798, 0.3834, 0.6253], ["H", "2i", 0.0162, 0.1308, 0.3848], ["H", "2i", 0.0071, 0.3546, 0.7233], ["H", "2i", 0.0252, 0.1372, 0.8599], ["H", "2i", 0.0449, 0.6943, 0.563], ["H", "2i", 0.0705, 0.4107, 0.2173], ["H", "2i", 0.1264, 0.0851, 0.1374], ["H", "2i", 0.2004, 0.1695, 0.6557], ["H", "2i", 0.2388, 0.4795, 0.8599], ["H", "2i", 0.255, 0.9181, 0.8692], ["H", "2i", 0.3017, 0.7376, 0.8119], ["H", "2i", 0.3031, 0.2464, 0.2758], ["H", "2i", 0.345, 0.9754, 0.4114], ["H", "2i", 0.3912, 0.1981, 0.018], ["H", "2i", 0.394, 0.3925, 0.0878], ["H", "2i", 0.4294, 0.2709, 0.8024], ["H", "2i", 0.4333, 0.6037, 0.4987], ["O", "2i", 0.2117, 0.6598, 0.0685], ["O", "2i", 0.2202, 0.9256, 0.4479], ["O", "2i", 0.3342, 0.5045, 0.6005], ["O", "2i", 0.4747, 0.9487, 0.6582], ["O", "2i", 0.5097, 0.3266, 0.5669]], "relaxed_in": "r²SCAN+rVV10", "starting_structure": "a measured one from the Crystallography Open Database"}, "values": {"electron_mass_mₑ": 5.4, "electron_masses_by_direction_mₑ": {"at 19° from [01−1]": 3.6, "at 20° from [111]": 5.1, "at 5° from a": 13}, "electron_density_of_states_mass_mₑ": 4.0, "effective_density_of_conduction_states_at_300_K_per_cm3": 2e+20, "conduction_bottom_at": "zone-boundary point k = (0.5, 0, −0.5)", "distance_to_the_next_conduction_band_eV": 0.43, "hole_mass_mₑ": 13, "hole_masses_by_direction_mₑ": {"at 2° from a": 4.9, "at 4° from [01−1]": "over 50", "at 13° from [111]": "over 50"}, "hole_density_of_states_mass_mₑ": 9.1, "effective_density_of_valence_states_at_300_K_per_cm3": 6.9e+20, "valence_top_at": "zone-boundary point k = (0.5, 0, 0)", "distance_to_the_next_valence_band_eV": 0.07}, "ground_state": {"method": "r²SCAN+rVV10", "program": "dft", "energy_above_hull_meV_per_atom": 122, "magnetic_order": "none"}, "notes_on_the_results": {"notes": ["Holes, whose edge lies at the zone-boundary point k = (0.5, 0, 0): 4.87 mₑ at 2° from a, 59 at 4° from [01−1] and 230 at 13° from [111], with a harmonic mean of 13.2. Their density-of-states mass, with all bands and valleys, is 9.15 mₑ. At the edge's own wavevector, the next band lies 0.10 eV lower. Among the states within 0.1 eV of the edge, that vertical distance falls to about 0.07 eV.", "The remaining notes are on the crystal's structure and ground state.", "Its volume ends 10% smaller than in the measured structure from which it began. The calculation leaves out thermal and zero-point expansion."], "on_the_method": {"known_error": "We have no test on crystals of molecules or on bands as narrow as its electrons' and holes', whose masses depend strongly on the functional, and whose real carriers often hop as small polarons."}}, "run_times": {"this_property": ["r²SCAN+rVV10 single point with band energies, 4 runs (64 atoms, 24 k-points): from 13 s (bands at 50 k-points) to 41 s (bands at 320 k-points) on 16 vCPUs, summing to 1.9 min.", "BoltzTraP2, band interpolation and Boltzmann transport (64 atoms, 3 bands, 303 irreducible k-points): 3 s on 4 vCPUs (AMD EPYC).", "Together these used 30 vCPU-minutes."]}}